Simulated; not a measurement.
{"material": "amorphous Ta₀.₇Y₀.₃O₂.₂ on 4H-SiC", "family": "amorphous insulators on GaN and silicon carbide", "design": {"channel": "4H-SiC", "host": "Ta", "guest": "Y", "share": 0.3, "nitrogen": 0}, "what": "one cell of amorphous Ta₀.₇Y₀.₃O₂.₂", "formula": "Ta21Y9O66", "method": "Quenched from the melt with the learned potential PET-MAD, which also gave the vibrations, and relaxed with its cell in r²SCAN (our DFT code). The gap with vibrations is from one snapshot, so its difference from the gap at rest is noisy. A gap is at Γ. It passes over one filled level for every 20 anions, and up to as many empty ones that are spread over fewer than ten atoms. The optical permittivity is from r²SCAN in VASP.", "check_against_measurements": {"summary": "Barriers for holes were compared with 18 photoemission values from three groups, mostly of simple oxides on GaN. A change of insulator within one group's values was 0.63 eV off, against 1.03 eV for predicting no change, but among the metal oxides alone it was hardly better than predicting no change. Barriers for electrons failed the same check (1.6 eV off, no better than no change), and oxynitrides, the interface's own dipole and the other properties are unchecked.", "properties": {"barrier for holes": {"bar": "missed, with an error in a change of 0.63 eV, where 0.5 was allowed and predicting no change gives 1.03", "least_change_taken_as_resolved": "0.65 eV"}}, "failed": {"barrier for electrons": "an error in a change of 1.63 eV, against a bar of 0.50 and 1.60 for predicting no change"}}, "known_limit": "Against 12 measured cases on GaN and SiC, ten of this method's conduction edges were within about 0.8 eV, as often high as low. MgO's was about 3 eV too low, and that of an oxide of Al and Ti 1.5 eV too high. So a change in the barrier for electrons between insulators was no better than predicting none.", "caveats": ["By our own rule, a cell is partly crystallised if its cations' strongest Bragg peak is over half a perfect crystal's. Glassy ones have 0.15 to 0.4 of it, and some lie between.", "The hybrid's gaps of these glasses can miss those of real films by about 2 eV either way. Silica's is 9.9 eV against a measured 8.9 (Afanas'ev and Stesmans, 2000), and MgO's barriers on GaN are 2.3 eV for holes and 0.1 for electrons, against a measured 1.2 and 2.8 (Supardan and colleagues, 2019)."], "quench_ps": 13.8, "partly_crystallised": false, "density_g_cm3": 6.8, "optical_permittivity_zz": 3.925, "gap_ev": {"r2scan": 4.121, "hse06": 5.206, "dielectric_dependent_pbe0": 6.021, "dielectric_dependent_pbe0_with_vibrations": 5.848}, "cations": {"Ta": {"anions_around": 5.857, "median_bond_angstrom": 1.981}, "Y": {"anions_around": 7.0, "median_bond_angstrom": 2.316}}, "largest_force_left_ev_angstrom": 0.051, "structure_from_learned_potential": {"lattice_angstrom": [[11.18, 0.0, 0.0], [0.0, 11.18, 0.0], [0.0, 0.0, 11.18]], "sites_fractional": [["O", 0.6271, 0.4199, 0.2146], ["O", 0.9897, 0.8625, 0.4919], ["Ta", 0.7661, 0.9319, 0.1399], ["Ta", 0.1226, 0.9946, 0.899], ["O", 0.7965, 0.9898, 0.6552], ["O", 0.1073, 0.3308, 0.0994], ["O", 0.7861, 0.569, 0.1122], ["O", 0.8027, 0.4018, 0.5365], ["Ta", 0.6798, 0.2558, 0.1562], ["Ta", 0.3355, 0.1945, 0.8659], ["O", 0.235, 0.2826, 0.3604], ["Y", 0.9407, 0.458, 0.0294], ["O", 0.2847, 0.9045, 0.5292], ["Ta", 0.0052, 0.6994, 0.2067], ["O", 0.9898, 0.4966, 0.6846], ["O", 0.3038, 0.0142, 0.1199], ["Ta", 0.3696, 0.3952, 0.6357], ["O", 0.8586, 0.556, 0.8828], ["O", 0.0153, 0.5162, 0.2092], ["O", 0.1815, 0.6885, 0.1553], ["Y", 0.9024, 0.1296, 0.7288], ["O", 0.9559, 0.6566, 0.3788], ["O", 0.961, 0.0528, 0.9], ["Ta", 0.6312, 0.5795, 0.1931], ["Y", 0.4927, 0.0172, 0.1534], ["O", 0.0851, 0.8568, 0.2559], ["Ta", 0.0791, 0.3851, 0.7713], ["O", 0.1172, 0.0712, 0.4819], ["O", 0.4615, 0.5996, 0.2149], ["O", 0.0338, 0.3816, 0.4408], ["O", 0.6067, 0.6486, 0.0289], ["O", 0.9557, 0.6944, 0.0504], ["Ta", 0.6581, 0.9752, 0.5683], ["Ta", 0.6037, 0.2823, 0.8434], ["Y", 0.5014, 0.6177, 0.8471], ["O", 0.202, 0.85, 0.9594], ["O", 0.7676, 0.9098, 0.4339], ["Ta", 0.4547, 0.9304, 0.8348], ["O", 0.6291, 0.8863, 0.2153], ["O", 0.6057, 0.1179, 0.5099], ["Y", 0.4563, 0.2032, 0.4102], ["Y", 0.9877, 0.1691, 0.0773], ["Ta", 0.1198, 0.383, 0.2689], ["Ta", 0.1596, 0.2305, 0.512], ["O", 0.6852, 0.0861, 0.0967], ["O", 0.1901, 0.5353, 0.3598], ["O", 0.169, 0.1567, 0.9218], ["O", 0.5438, 0.8505, 0.4968], ["O", 0.3038, 0.0227, 0.8184], ["O", 0.3495, 0.6878, 0.421], ["O", 0.4509, 0.2795, 0.7466], ["O", 0.7342, 0.2091, 0.7852], ["O", 0.2541, 0.3445, 0.8082], ["O", 0.3485, 0.2799, 0.0108], ["Y", 0.9558, 0.0125, 0.373], ["Ta", 0.8719, 0.3021, 0.4268], ["O", 0.5645, 0.9665, 0.7136], ["O", 0.0826, 0.9931, 0.0733], ["Y", 0.0826, 0.5684, 0.5215], ["O", 0.343, 0.8148, 0.2427], ["O", 0.8371, 0.2961, 0.0896], ["O", 0.9643, 0.3118, 0.864], ["O", 0.6891, 0.6852, 0.815], ["O", 0.456, 0.3796, 0.4985], ["O", 0.8838, 0.0422, 0.1979], ["O", 0.3697, 0.5321, 0.9642], ["O", 0.3084, 0.203, 0.5739], ["O", 0.0807, 0.9623, 0.7286], ["O", 0.0668, 0.2414, 0.6647], ["O", 0.2672, 0.4628, 0.1756], ["O", 0.5301, 0.1996, 0.2287], ["O", 0.2017, 0.4179, 0.5971], ["O", 0.1184, 0.4838, 0.9182], ["O", 0.6905, 0.654, 0.3356], ["O", 0.4921, 0.1335, 0.8992], ["Ta", 0.2578, 0.4262, 0.0081], ["Ta", 0.7697, 0.6783, 0.964], ["O", 0.7553, 0.2585, 0.3149], ["O", 0.8941, 0.1606, 0.506], ["O", 0.4132, 0.7803, 0.7931], ["Ta", 0.3992, 0.8588, 0.4172], ["O", 0.0039, 0.2432, 0.2822], ["Ta", 0.3061, 0.6302, 0.2673], ["Ta", 0.8102, 0.7435, 0.4184], ["O", 0.6266, 0.4402, 0.7893], ["Ta", 0.2083, 0.8816, 0.1292], ["O", 0.4134, 0.5385, 0.6927], ["O", 0.138, 0.7261, 0.6242], ["O", 0.6144, 0.3157, 0.0053], ["O", 0.7848, 0.8481, 0.9951], ["Ta", 0.1238, 0.8822, 0.5866], ["O", 0.8601, 0.8067, 0.2384], ["O", 0.5094, 0.9068, 0.9852], ["O", 0.7988, 0.6798, 0.5677], ["Y", 0.7843, 0.5317, 0.6985], ["O", 0.4197, 0.0122, 0.3495]]}, "structure_after_r2scan": {"lattice_angstrom": [[11.593, -0.029, 0.199], [-0.029, 10.805, 0.118], [0.199, 0.118, 11.032]], "sites_fractional": [["O", 0.6354, 0.4317, 0.2031], ["O", 0.9836, 0.8694, 0.4875], ["Ta", 0.7844, 0.9204, 0.1403], ["Ta", 0.122, 0.0093, 0.8913], ["O", 0.7562, 0.9857, 0.6778], ["O", 0.133, 0.3102, 0.1111], ["O", 0.7789, 0.6069, 0.1062], ["O", 0.8219, 0.395, 0.5379], ["Ta", 0.6838, 0.2623, 0.1645], ["Ta", 0.3299, 0.2028, 0.8187], ["O", 0.2359, 0.2735, 0.3721], ["Y", 0.9331, 0.4895, 0.0308], ["O", 0.2725, 0.9021, 0.5341], ["Ta", 0.0295, 0.6994, 0.2165], ["O", 0.9893, 0.4854, 0.7074], ["O", 0.3607, 0.9676, 0.053], ["Ta", 0.3599, 0.4245, 0.6293], ["O", 0.844, 0.5792, 0.8812], ["O", 0.0225, 0.5058, 0.2073], ["O", 0.1952, 0.6897, 0.1485], ["Y", 0.8859, 0.1103, 0.7254], ["O", 0.9611, 0.6484, 0.3776], ["O", 0.9655, 0.0564, 0.9102], ["Ta", 0.6333, 0.6012, 0.197], ["Y", 0.5165, 0.9962, 0.1611], ["O", 0.1049, 0.8697, 0.2468], ["Ta", 0.0778, 0.3704, 0.7905], ["O", 0.1205, 0.0732, 0.4879], ["O", 0.4682, 0.6006, 0.2271], ["O", 0.0396, 0.3653, 0.4457], ["O", 0.5938, 0.6513, 0.0218], ["O", 0.9787, 0.6969, 0.067], ["Ta", 0.6322, 0.9607, 0.5793], ["Ta", 0.6005, 0.2809, 0.8351], ["Y", 0.4913, 0.6186, 0.842], ["O", 0.1688, 0.8465, 0.955], ["O", 0.7437, 0.8903, 0.4554], ["Ta", 0.4543, 0.9374, 0.8707], ["O", 0.6481, 0.8427, 0.2028], ["O", 0.5794, 0.1082, 0.5201], ["Y", 0.4497, 0.2012, 0.4064], ["Y", 0.9846, 0.1873, 0.0704], ["Ta", 0.1281, 0.379, 0.2726], ["Ta", 0.1581, 0.2364, 0.5302], ["O", 0.7016, 0.0763, 0.1283], ["O", 0.1784, 0.5413, 0.3565], ["O", 0.1557, 0.1877, 0.8635], ["O", 0.523, 0.8421, 0.4913], ["O", 0.2946, 0.0233, 0.8238], ["O", 0.3388, 0.6784, 0.4238], ["O", 0.4532, 0.3172, 0.736], ["O", 0.7379, 0.2325, 0.7672], ["O", 0.2563, 0.3775, 0.8001], ["O", 0.3403, 0.2642, 0.9797], ["Y", 0.9892, 0.0153, 0.347], ["Ta", 0.8772, 0.2854, 0.4248], ["O", 0.5276, 0.927, 0.7146], ["O", 0.1407, 0.0382, 0.0694], ["Y", 0.0586, 0.5606, 0.5287], ["O", 0.3443, 0.812, 0.2398], ["O", 0.8345, 0.3149, 0.1018], ["O", 0.9594, 0.3179, 0.8961], ["O", 0.6711, 0.6981, 0.7948], ["O", 0.4342, 0.3851, 0.4864], ["O", 0.907, 0.0338, 0.176], ["O", 0.3729, 0.5252, 0.9701], ["O", 0.2891, 0.2053, 0.6252], ["O", 0.0669, 0.9631, 0.7279], ["O", 0.044, 0.2411, 0.6667], ["O", 0.2745, 0.4553, 0.1811], ["O", 0.5351, 0.196, 0.2316], ["O", 0.1966, 0.4233, 0.59], ["O", 0.1175, 0.4798, 0.935], ["O", 0.702, 0.6418, 0.3498], ["O", 0.4855, 0.1344, 0.8503], ["Ta", 0.2587, 0.4158, 0.0052], ["Ta", 0.7398, 0.6976, 0.9435], ["O", 0.7527, 0.2541, 0.3246], ["O", 0.8901, 0.137, 0.5048], ["O", 0.3946, 0.7816, 0.8756], ["Ta", 0.384, 0.8526, 0.4201], ["O", 0.9992, 0.2344, 0.2837], ["Ta", 0.3106, 0.6242, 0.265], ["Ta", 0.816, 0.738, 0.4243], ["O", 0.6215, 0.4511, 0.8002], ["Ta", 0.2247, 0.8832, 0.1086], ["O", 0.4091, 0.5747, 0.6714], ["O", 0.1227, 0.7212, 0.6218], ["O", 0.6201, 0.2826, 0.0002], ["O", 0.8052, 0.8546, 0.9855], ["Ta", 0.112, 0.8838, 0.584], ["O", 0.879, 0.8166, 0.2578], ["O", 0.5723, 0.9295, 0.9754], ["O", 0.8308, 0.6623, 0.5744], ["Y", 0.7875, 0.5142, 0.7027], ["O", 0.4073, 0.0109, 0.34]]}, "run_times": ["r²SCAN and HSE06 on the channel's crystal in our DFT code (8 atoms): 8 s on 16 vCPUs (Intel Xeon).", "melt, quench and vibrations of the glass with PET-MAD, 6 runs (96 atoms): 1,650 to 1,811 s each on 4 vCPUs (AMD EPYC).", "r²SCAN relaxation of the glass in our DFT code, 6 runs (96 atoms): 253 to 549 s each on 16 vCPUs (AMD EPYC, Intel Xeon).", "levels of the glass in our DFT code, once with HSE06 and twice with dielectric-dependent PBE0, 6 runs (96 atoms): 205 to 773 s each on 16 vCPUs (AMD EPYC, Intel Xeon).", "melt and quench of the insulator on the channel with PET-MAD, 10 runs (276 atoms): 785 to 1,964 s each on 16 vCPUs (AMD EPYC, Intel Xeon).", "r²SCAN relaxation of the stack in our DFT code, 10 runs (372 atoms): 167 to 410 s each on 16 vCPUs (AMD EPYC, Intel Xeon)."]}